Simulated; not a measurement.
{"formula": "BiZr4Te3", "space_group": "Pmmn", "property": "optical response and colour of a metal", "method": {"name": "r²SCAN+rVV10", "program": "dft", "known_error": "In our tests on 21 metals, its reflectance near 633 nm missed the measured one by 4 percentage points in the median, but by 19 to 28 in copper, TiN and AuAl₂, and in an earlier test by 38 in VN."}, "notes": ["The spectrum is that of independent particles, without local fields or spin–orbit coupling. The free electrons' damping isn't calculated, but taken as 0.1 eV. The transitions between bands are smeared by 0.1 eV, and their lifetimes, which would smooth peaks and dips, are left out.", "A reflectance is a flat surface's at normal incidence, and the colour is that of its mirror reflection in daylight. They and ε are means over polarisations. The film is free-standing and has that mean ε, and the sunlight is AM1.5G. The sphere is far smaller than the wavelength, and a value for a range is a mean over photon energy. The dip is the lowest clear local minimum from 390 to 750 nm, and its place is only rough.", "Local fields would change ε most for light polarised perpendicular to its layers.", "The lowest plasmon is taken as the first energy at which ε₁ rises through zero with an ε₂ under 2, or under 5 if that zero is sharp. The strongest peak of energy loss can lie far higher. Over 8 eV ε₁ often grazes zero, so the plasmon can be many eV wide, and another zero could have counted. Its energy hasn't been tested against measurement."], "values": {"unscreened_plasma_energy_of_free_electrons_eV": 2.37, "least_unscreened_plasma_energy_over_polarisations_eV": 1.96, "polarisation_of_plasmon_and_onset": "along a", "lowest_plasmon_eV": 17.42, "interband_onset_eV": null, "reflectance_percent": {"450 nm": 43, "550 nm": 47, "633 nm": 48, "650 nm": 48}, "permittivity_at_633_nm": {"ε1": 5.0, "ε2": 19}, "dip_in_reflectance": {"wavelength_nm": 410, "reflectance_percent": 39}, "interband_ε2": {"0.5 eV": 29, "0.75 eV": 23, "1 eV": 17, "1.25 eV": 21, "1.5 eV": 21, "2 eV": 18, "3 eV": 11, "5 eV": 9.0}, "colour_CIELAB": {"L*": 74, "a*": -1, "b*": 4, "C*": 5}, "sunlight_absorbed_by_an_opaque_piece_percent": 52, "daylight_through_a_10_nm_film_percent": 27, "width_of_hyperbolic_range_eV": 0.0, "absorption_of_a_small_sphere_in_water_um2_per_um3": {"400 to 700 nm": 14, "700 to 1350 nm": 4.8}, "mean_interband_ε2_from_800_to_2500_nm": 21}, "structure": {"origin_choice": 2, "cell": {"a": 5.364, "b": 10.728, "c": 7.151}, "sites": [["Bi", "2a", 0.25, 0.25, 0.1851], ["Zr", "2a", 0.25, 0.25, 0.6286], ["Zr", "2b", 0.25, 0.75, 0.6242], ["Zr", "4e", 0.25, 0.5006, 0.3719], ["Te", "2b", 0.25, 0.75, 0.1997], ["Te", "4e", 0.25, 0.5006, 0.7965]], "relaxed_in": "r²SCAN+rVV10", "starting_structure": "a calculated one from the Alexandria database"}, "ground_state": {"method": "r²SCAN+rVV10", "program": "dft", "energy_above_hull_meV_per_atom": 31, "magnetic_order": "none"}, "notes_on_the_results": {"notes": ["The free electrons' plasma energy is 2.37 eV (2.6 along a, 2.4 along b and 2.0 along c). The plasmon is given for light polarised along a, where the crystal conducts best. That polarisation's ε₁ first rises through zero at 0.50 eV, but with an ε₂ of 36 that is too damped to count as a plasmon. The lowest zero that is sharp, or has little loss, is the plasmon at 17.42 eV.", "Up to 8 eV, the mean ε₂ of the transitions between bands has local peaks of 21 at 1.4 eV and 14 at 4.3 eV. For light polarised along a, the ε₂ of the transitions between bands is already over 1 at 0.3 eV, the lowest energy that is looked at, so no onset is given. A clear window, in which it stays under 1 just above the plasmon, is looked for only where the plasmon lies under 5 eV.", "At 633 nm, by axis, ε is 2.8 + 23i along a, 3.8 + 22i along b and 8.3 + 11i along c. Depending on the polarisation, it reflects 54% along a, 53% along b and 38% along c, a contrast of 16 points.", "The absorption of a small sphere of it in water has no strong, clear peak between 0.5 and 5 eV, but rises to 59 μm² per μm³ by 5 eV. The sphere's plasmon needs ε₁ near −3.5 and a small ε₂.", "From 4.34 eV to 4.79 eV, ε₁ is negative for one polarisation and positive for another, and that is the widest of several such stretches. But to count as hyperbolic it has to be larger in size than ε₂ in both, and no such range is 0.05 eV wide. Within that stretch it comes nearest at 4.45 eV, where ε is −2.3 + 12i along a, −2.2 + 13i along b and 2.5 + 14i along c."]}, "run_times": {"this_property": ["r²SCAN+rVV10 single point with independent-particle optics (16 atoms, 144 k-points, 72-point k-mesh for the optics, 265 bands, k·p interpolation between the k-points): 60 s on 16 vCPUs (AMD EPYC)."]}}